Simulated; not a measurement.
{"formula": "MgH10As4O16", "space_group": "P-1", "property": "electric field gradients and quadrupole couplings", "method": {"name": "r²SCAN+rVV10", "program": "dft", "known_error": "In our tests on 74 crystals, 83 quadrupole couplings of various elements lay typically 10% from the measured ones, and within 25% four times in five, though small ones can be far off."}, "notes": ["The gradients are for atoms at rest. Vzz is the tensor's principal value of largest size. A coupling is the size of eQVzz/h, for the isotope's tabulated quadrupole moment Q (Stone, IAEA, INDC(NDS)-0833, 2021). A site's number counts its element's sites in the structure's order.", "Our tests had no ²H. Where water or a CH₃, NH₃ or NH₄ group turns, a measured coupling is an average, and can be far smaller.", "The remaining notes are on the crystal's structure and ground state.", "The gap in r²SCAN+rVV10 is typically 20 to 30% too narrow, by our tests."], "caution": "Some of these results are doubtful; see the notes after them.", "values": {"sites": {"Mg": {"Vzz_1e21_V_per_m2": -0.8, "asymmetry": 0.47, "isotope": "25Mg", "quadrupole_coupling_size_MHz": 3.86, "highest_NQR_line_MHz": 1.11}, "H1": {"Vzz_1e21_V_per_m2": 1.74, "asymmetry": 0.25, "isotope": "2H", "quadrupole_coupling_size_MHz": 0.12, "highest_NQR_line_MHz": 0.098}, "H2": {"Vzz_1e21_V_per_m2": 3.45, "asymmetry": 0.12, "isotope": "2H", "quadrupole_coupling_size_MHz": 0.239, "highest_NQR_line_MHz": 0.186}, "H3": {"Vzz_1e21_V_per_m2": 2.63, "asymmetry": 0.18, "isotope": "2H", "quadrupole_coupling_size_MHz": 0.181, "highest_NQR_line_MHz": 0.144}, "H4": {"Vzz_1e21_V_per_m2": 2.4, "asymmetry": 0.2, "isotope": "2H", "quadrupole_coupling_size_MHz": 0.166, "highest_NQR_line_MHz": 0.133}, "H5": {"Vzz_1e21_V_per_m2": 3.31, "asymmetry": 0.13, "isotope": "2H", "quadrupole_coupling_size_MHz": 0.229, "highest_NQR_line_MHz": 0.179}, "As1": {"Vzz_1e21_V_per_m2": -5.1, "asymmetry": 0.64, "Vzz_axis": "towards a neighbouring O", "isotope": "75As", "quadrupole_coupling_size_MHz": 38.4, "highest_NQR_line_MHz": 20.5}, "As2": {"Vzz_1e21_V_per_m2": -7.61, "asymmetry": 0.47, "Vzz_axis": "at 19° to its shortest bond (to O)", "isotope": "75As", "quadrupole_coupling_size_MHz": 57.3, "highest_NQR_line_MHz": 29.7}, "O1": {"Vzz_1e21_V_per_m2": -13.9, "asymmetry": 0.88, "isotope": "17O", "quadrupole_coupling_size_MHz": 8.58, "highest_NQR_line_MHz": 2.32}, "O2": {"Vzz_1e21_V_per_m2": 13.6, "asymmetry": 0.34, "isotope": "17O", "quadrupole_coupling_size_MHz": 8.41, "highest_NQR_line_MHz": 2.47}, "O3": {"Vzz_1e21_V_per_m2": 13.7, "asymmetry": 0.35, "isotope": "17O", "quadrupole_coupling_size_MHz": 8.49, "highest_NQR_line_MHz": 2.49}, "O4": {"Vzz_1e21_V_per_m2": 13.3, "asymmetry": 0.93, "isotope": "17O", "quadrupole_coupling_size_MHz": 8.24, "highest_NQR_line_MHz": 2.2}, "O5": {"Vzz_1e21_V_per_m2": -12.9, "asymmetry": 0.99, "isotope": "17O", "quadrupole_coupling_size_MHz": 8.01, "highest_NQR_line_MHz": 2.12}, "O6": {"Vzz_1e21_V_per_m2": 13.6, "asymmetry": 0.28, "isotope": "17O", "quadrupole_coupling_size_MHz": 8.4, "highest_NQR_line_MHz": 2.48}, "O7": {"Vzz_1e21_V_per_m2": -13.3, "asymmetry": 0.97, "isotope": "17O", "quadrupole_coupling_size_MHz": 8.21, "highest_NQR_line_MHz": 2.18}, "O8": {"Vzz_1e21_V_per_m2": -12.7, "asymmetry": 0.88, "isotope": "17O", "quadrupole_coupling_size_MHz": 7.89, "highest_NQR_line_MHz": 2.13}}}, "structure": {"cell": {"a": 5.435, "b": 7.276, "c": 8.24, "alpha": 99.81, "beta": 99.02, "gamma": 92.8}, "sites": [["Mg", "1a", 0, 0, 0], ["H", "2i", 0.0072, 0.3637, 0.2382], ["H", "2i", 0.2122, 0.137, 0.5597], ["H", "2i", 0.3517, 0.3232, 0.9556], ["H", "2i", 0.3851, 0.907, 0.2694], ["H", "2i", 0.4159, 0.4217, 0.3571], ["As", "2i", 0.0413, 0.3226, 0.7439], ["As", "2i", 0.4218, 0.8292, 0.7764], ["O", "2i", 0.0899, 0.2308, 0.546], ["O", "2i", 0.138, 0.8157, 0.8258], ["O", "2i", 0.1156, 0.8322, 0.1779], ["O", "2i", 0.1205, 0.4878, 0.2787], ["O", "2i", 0.3195, 0.405, 0.8688], ["O", "2i", 0.3399, 0.1597, 0.0675], ["O", "2i", 0.4298, 0.6419, 0.6195], ["O", "2i", 0.4455, 0.0239, 0.6841]], "relaxed_in": "r²SCAN+rVV10", "starting_structure": "a calculated one from the Open Quantum Materials Database"}, "ground_state": {"method": "r²SCAN+rVV10", "program": "dft", "energy_above_hull_meV_per_atom": 10, "magnetic_order": "none"}, "notes_on_the_results": {"notes": ["By Löwdin's projections, As1's p orbital along the axis of Vzz holds 0.64 electrons, and the two across it 0.65 each on average; As2's p orbital along the axis of Vzz holds 0.64 electrons, and the two across it 0.66 each on average. These counts move charge from anions to cations, so they compare only between sites with like neighbours, and to about 0.03 electron. In our tests an imbalance of under 0.2 electron followed the gradient poorly.", "Where the asymmetry is near 1, Vzz's sign and axis say little."]}, "run_times": {"this_property": ["r²SCAN+rVV10 single point with electric field gradients (31 atoms, 140 k-points): 19 s on 16 vCPUs (Intel Xeon).", "r²SCAN+rVV10 single point (31 atoms, 140 k-points): 31 s on 16 vCPUs (Intel Xeon).", "Together these used 13 vCPU-minutes."]}}